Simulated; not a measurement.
{"formula": "AcAg2BSe4", "space_group": "I222", "property": "electric field gradients and quadrupole couplings", "method": {"name": "r²SCAN", "program": "dft", "known_error": "In our tests on 74 crystals, 83 quadrupole couplings of various elements lay typically 10% from the measured ones, and within 25% four times in five, though small ones can be far off."}, "notes": ["The gradients are for atoms at rest. Vzz is the tensor's principal value of largest size. A coupling is the size of eQVzz/h, for the isotope's tabulated quadrupole moment Q (Stone, IAEA, INDC(NDS)-0833, 2021).", "We haven't compared a gradient at Ac with measurement, so the known error doesn't cover it.", "The values leave out spin–orbit coupling.", "The remaining notes are on the crystal's structure and ground state.", "r²SCAN puts Cu's and Ag's filled d levels too high, so such a compound's gap is typically 0.6 to 1.1 eV too narrow, and can close."], "caution": "Some of these results are doubtful; see the notes after them.", "structure": {"cell": {"a": 6.872, "b": 6.948, "c": 7.723}, "sites": [["Ag", "4i", 0, 0, 0.2033], ["Ac", "2b", 0.5, 0, 0], ["B", "2d", 0, 0.5, 0], ["Se", "8k", 0.1799, 0.3259, 0.1482]], "relaxed_in": "r²SCAN", "starting_structure": "a calculated one from the Alexandria database"}, "values": {"sites": {"Ag": {"Vzz_1e21_V_per_m2": 10.2, "asymmetry": 0.88}, "Ac": {"Vzz_1e21_V_per_m2": -15.9, "asymmetry": 0.18}, "B": {"Vzz_1e21_V_per_m2": 0.23, "asymmetry": 0.42, "Vzz_axis": "along c", "isotope": "11B", "quadrupole_coupling_size_MHz": 0.223, "highest_NQR_line_MHz": 0.115}, "Se": {"Vzz_1e21_V_per_m2": 19.3, "asymmetry": 0.7}}}, "ground_state": {"method": "r²SCAN", "program": "dft", "energy_above_hull_meV_per_atom": 21, "magnetic_order": "none"}, "notes_on_the_results": {"notes": ["By Löwdin's projections, B's p orbital along the axis of Vzz holds 0.75 electrons, and the two across it 0.79 each on average. These counts move charge from anions to cations, so they compare only between sites with like neighbours, and to about 0.03 electron. In our tests an imbalance of under 0.2 electron followed the gradient poorly.", "Where the asymmetry is near 1, Vzz's sign and axis say little."]}, "run_times": {"this_property": ["r²SCAN single point with electric field gradients (8 atoms, 6×6×6 k-mesh): 26 s on 4 vCPUs (Intel Xeon).", "r²SCAN single point (8 atoms, 6×6×6 k-mesh): 47 s on 4 vCPUs (Intel Xeon).", "Together these used 4.9 vCPU-minutes."]}}